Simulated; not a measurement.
{"formula": "Li2TaNbO6", "space_group": "P4mm", "property": "vacancy", "of": {"defect": "O vacancy", "site": ["O", "1a", 0, 0, 0.7101], "charge": 0}, "method": {"name": "r²SCAN supercell, relaxed in a fixed cell", "program": "dft", "known_error": "In 25 pure metals the vacancy's energy was 0.3 eV from the measured one on average and up to 1.1 eV off, and O's in twelve oxides 0.8 eV and up to 1.9; no alloy or metallic compound was checked, and of magnetic compounds only two oxides, whose O vacancies were 0.3 and 0.9 eV too high."}, "notes": ["It is in a supercell of 80 atoms that repeats every 11.1 Å.", "In the compound the chemical potential of O is at most its element's, and wherever it is lower, the vacancy costs less by as much.", "This functional tends to spread electrons that may really be localised, with a distortion and a deep level, and no starting structure was made to localise a single one.", "Only the neutral defect was calculated, though in a crystal with a gap a charged one may cost less.", "An element's sites are numbered in the order in which the structure lists them.", "The values leave out spin–orbit coupling.", "The remaining notes are on the crystal's structure and ground state.", "The gap in r²SCAN is typically 20 to 30% too narrow, by our tests."], "caution": "Some of these results are doubtful; see the notes after them.", "values": {"formation_energy_with_its_atom_put_in_its_element_eV": 4.57, "the_same_with_no_atom_moved_eV": 6.49, "element_as": "O₂ molecules", "change_of_net_moment_muB": null}, "structure": {"cell": {"a": 5.526, "c": 4.07}, "sites": [["Li", "2c", 0.5, 0, 0], ["Ta", "1a", 0, 0, 0.2643], ["Nb", "1b", 0.5, 0.5, 0.2705], ["O", "1a", 0, 0, 0.7101], ["O", "1b", 0.5, 0.5, 0.7084], ["O", "4d", 0.25, 0.25, 0.1854]], "relaxed_in": "r²SCAN", "starting_structure": "a calculated one from the Alexandria database"}, "ground_state": {"method": "r²SCAN", "program": "dft", "energy_above_hull_meV_per_atom": 91, "magnetic_order": "none"}, "notes_on_the_results": {"notes": ["Another defect let the crystal relax to a form that is 6 meV per atom lower, so the crystal is unstable at 0 K, and these numbers are for the undistorted form.", "Of the sites that DFT relaxed, the cheapest is O1.", "Relaxing moves the nearest atom, Ta, by 0.68 Å outwards. The only distance that shortens by 0.4 Å or more, to under 3.6 Å, is O–Ta, from 2.26 to 1.80 Å.", "It has a moment of 0.48 μB. This cell's electrons don't divide between the spins in whole numbers, as a lone defect's would, so its moment is unsure. The crystal's gap in r²SCAN is 2.55 eV, and the vacancy leaves 2.0 electrons in the conduction band or near it. Electrons or holes crowd the band of so small a cell, and an estimate of that, 0.43 eV, has been taken off the energy. Even so, the vacancy's energy can lie 0.5 eV from a lone one's.", "A learned potential (PET-OMat) finds the crystal itself ready to distort, which may be its own error, so DFT started from the undistorted crystal. Other minima weren't looked for, and one may be lower. Also relaxed: O2, 0.05 eV higher (its largest move is Nb's 0.67 Å, its shortest new contact is Nb–O at 1.79 Å and its highest filled level lies about 2.8 eV above the valence band); O3, 0.74 eV higher (its largest move is Li's 1.07 Å, its shortest new contact is Li–O at 2.00 Å and its highest filled level lies about 2.9 eV above the valence band)."]}, "run_times": {"this_property": ["The learned potential PET-OMat, relaxations of a supercell with a vacancy (79 atoms, 3 defect positions): 2.0 min on 16 vCPUs (AMD EPYC).", "r²SCAN relaxation in a fixed cell, 7 runs (2×2×2 k-mesh): from 18 s (80 atoms, 7 steps) to 75 s (79 atoms, 15 steps) on 16 vCPUs (AMD EPYC), summing to 4.6 min.", "r²SCAN single point, 10 runs (79 atoms, spin-polarised): from 16 s (2×2×2 k-mesh) to 38 s (16 k-points) on 16 vCPUs (AMD EPYC), summing to 4.3 min.", "r²SCAN single point, 2 runs (10 atoms): 5 s (64 k-points) and 6 s (128 k-points) on 4 vCPUs (AMD EPYC).", "Together these used 2.9 vCPU-hours.", "Its runs, timed or not, include those on the perfect crystal, but not any shared ones behind its element's energy."]}}